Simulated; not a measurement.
{"formula": "PbIn2S4", "space_group": "Pnma", "property": "surface energy and band edges", "of": {"face": "(1 0 1)", "terminations": ["half a plane of In, with S at 0.19 Å beneath it as cut", "half a plane of In, with S at 0.56 Å beneath it as cut"]}, "method": {"name": "r²SCAN on a slab", "program": "dft"}, "notes": ["The cut leaves half of one plane on each side, and a face that ends in a whole plane can have very different values.", "The slab's two sides differ, so its energy and stress are their means, and any pair of numbers is in the order of the terminations.", "The slab is bare and stoichiometric. A learned potential (PET-OMat) chose its cut and starting positions, from which r²SCAN relaxed it, with its middle held.", "The values leave out spin–orbit coupling.", "The remaining notes are on the crystal's structure and ground state.", "With spin–orbit coupling a gap in r²SCAN is usually too narrow, so it needn't be nearer the real one than the gap without."], "caution": "Some of these results are doubtful; see the notes after them.", "structure": {"cell": {"a": 11.902, "b": 3.867, "c": 13.746}, "sites": [["Pb", "4c", 0.2541, 0.25, 0.1621], ["In", "4c", 0.0689, 0.25, 0.3872], ["In", "4c", 0.0802, 0.25, 0.9018], ["S", "4c", 0.0882, 0.25, 0.5724], ["S", "4c", 0.2946, 0.25, 0.8363], ["S", "4c", 0.3768, 0.25, 0.528], ["S", "4c", 0.4629, 0.25, 0.2807]], "relaxed_in": "r²SCAN", "starting_structure": "a measured one from the Crystallography Open Database", "slab": {"atoms": 112, "thickness_A": 18.0, "surface_cell": {"a": 7.73, "b": 18.18, "gamma": 90.0}}}, "values": {"mean_surface_energy_J_per_m2": null, "ionisation_energy_eV": null, "electron_affinity_eV": null}, "ground_state": {"method": "r²SCAN", "program": "dft", "energy_above_hull_meV_per_atom": 0, "magnetic_order": "none"}, "notes_on_the_results": {"notes": ["More than 3.5 Å below the face, neighbouring atoms move 1.0 Å against each other as the slab relaxes, so it may no longer be a piece of this crystal. So its figures are unreliable, and none is given as a value.", "The cut breaks 7.1 In–S (2.56 to 2.75 Å) and 7.1 Pb–S (2.96 to 3.09 Å) bonds per nm², besides 1.4 Pb–S (3.56 Å) contacts, for the two new faces together.", "The remaining notes are on the crystal's structure and ground state.", "The crystal's relaxation moved far from the starting structure.", "Learned potentials relaxed some other structures of this formula and put them higher, and DFT didn't calculate them, so one may still be lower.", "Spin–orbit coupling narrows the gap in r²SCAN little, if at all. In our tests on such compounds of Pb, Bi or Po, that gap was typically 20 to 30% narrower than HSE06's, which may itself be too wide."], "on_the_method": {"known_error": "None applies, since it gives no value."}}, "run_times": {"this_property": ["The learned potential PET-OMat, first guess at the structure, which DFT may not use (28 atoms): 10 s on 4 vCPUs (AMD EPYC).", "The learned potential PET-OMat, screening and relaxations of candidate slabs, 3 runs (at most 128 atoms): from 60 s (1 face) to 9.1 min (13 faces) on 16 vCPUs, summing to 12 min.", "r²SCAN relaxation in a fixed cell, 9 runs (cell with vacuum): from 13 s (28 atoms, 10 k-points, 7 steps) to 4.4 min (112 atoms, 3 k-points, 12 steps) on 16 vCPUs, summing to 10 min.", "r²SCAN single point, 9 runs (28 atoms): from 19 s (4 k-points, cell with vacuum) to 78 s (12 k-points, cell with vacuum) on 4 vCPUs (Intel Xeon), summing to 7.1 min.", "r²SCAN single point, 13 runs: from 11 s (56 atoms, 18 k-points) to 13 min (168 atoms, 21 k-points, cell with vacuum) on 16 vCPUs, summing to 29 min.", "r²SCAN single point with band energies, 4 runs (12 k-points, cell with vacuum): from 40 s (56 atoms, bands at 21 k-points) to 1.9 min (84 atoms, bands at 15 k-points) on 16 vCPUs (AMD EPYC), summing to 4.5 min.", "r²SCAN single point with band energies, 2 runs (28 atoms, bands at 1 k-point): 26 s (12 k-points) and 34 s (24 k-points) on 4 vCPUs (Intel Xeon).", "HSE06 single point with band energies (28 atoms, 24 k-points, bands at 7 k-points): 53 s on 32 vCPUs (Intel Xeon).", "HSE06 single point, 4 runs (cell with vacuum): from 27 s (28 atoms, 4 k-points) to 85 s (56 atoms, 4 k-points) on 16 vCPUs (AMD EPYC), summing to 3.7 min.", "Together these used 17 vCPU-hours.", "These runs were for 5 cuts of its faces together."]}}